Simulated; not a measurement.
{"formula": "MgPd3O6", "space_group": "Cmmm", "property": "elastic stiffness", "method": {"name": "r²SCAN, from the stresses under strains of about 1% with the atoms relaxed, at 0 K", "program": "dft", "known_error": "In our tests of r²SCAN on semiconductors and insulators without moments, the bulk modulus was typically 6% from the measured one (167 crystals), and the shear modulus 4%, mostly too high (57)."}, "notes": ["The constants are the independent ones, in Voigt's notation, with x along a and y in the plane of a and b.", "The first three moduli are a polycrystal's, as Hill's means of Reuss's and Voigt's bounds, and they give the sound speeds and the Debye temperature. The hydrostatic bulk modulus is a single crystal's, in the limit of zero pressure. The minimum conductivity is Cahill's estimate of what vibrations alone would carry in the same solid fully disordered, at high temperature, and isn't the crystal's.", "An elastically stable crystal can still have unstable vibrations."], "caution": "Some of these results are doubtful; see the notes after them.", "structure": {"cell": {"a": 7.088, "b": 9.879, "c": 3.13}, "sites": [["Mg", "2a", 0, 0, 0], ["Pd", "2b", 0.5, 0, 0], ["Pd", "4f", 0.25, 0.25, 0.5], ["O", "4j", 0, 0.1496, 0.5], ["O", "8p", 0.2104, 0.3734, 0]], "relaxed_in": "r²SCAN", "starting_structure": "a calculated one from the Open Quantum Materials Database"}, "values": {"bulk_modulus_GPa": 195, "shear_modulus_GPa": 68.8, "young_modulus_GPa": 185, "poisson_ratio": 0.34, "elastically_stable": true, "elastic_constants_GPa": {"C11": 333, "C12": 137, "C13": 115, "C22": 347, "C23": 131, "C33": 310, "C44": 24.2, "C55": 66.9, "C66": 103}, "density_g_per_cm3": 6.66, "hydrostatic_bulk_modulus_GPa": 194, "bulk_modulus_bounds_GPa": [194, 195], "shear_modulus_bounds_GPa": [58.3, 79.3], "universal_anisotropy_index": 1.8, "bulk_over_shear_modulus": 2.83, "young_moduli_along_x_y_z_GPa": [263, 265, 247], "linear_compressibilities_along_x_y_z_per_TPa": [1.72, 1.46, 1.97], "longitudinal_sound_speed_km_per_s": 6.56, "transverse_sound_speed_km_per_s": 3.22, "mean_sound_speed_km_per_s": 3.61, "debye_temperature_K": 484, "minimum_lattice_thermal_conductivity_W_per_m_K": 1.5}, "ground_state": {"method": "r²SCAN", "program": "dft", "energy_above_hull_meV_per_atom": 0, "magnetic_order": "none"}, "notes_on_the_results": {"notes": ["The crystal is so anisotropic that its polycrystal's shear modulus, and what follows from that, is only a rough guide.", "The remaining notes are on the crystal's structure and ground state.", "In r²SCAN, a gap as narrow as this crystal's is often half the real one, or less."]}, "run_times": {"this_property": ["r²SCAN relaxation in a fixed cell for the elastic constants, 7 runs (10 atoms, 480 k-points): from 8 s (2 steps) to 17 s (4 steps) on 16 vCPUs (AMD EPYC), summing to 93 s."]}}